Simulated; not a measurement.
{"formula": "CaAg2MgF6", "space_group": "P2_1/c", "property": "lattice thermal conductivity", "of": {"temperature_K": 300}, "method": {"name": "the phonons' Boltzmann equation with three-phonon, four-phonon and isotope scattering, and wave-like tunnelling between branches, on forces from r²SCAN", "program": "The DFT code, phono3py 4.13 and FourPhonon 1.3, with our own scripts for the force constants", "known_error": "In our tests near 300 K, some in PBEsol, crystals that were too anharmonic for this method or had imaginary modes came out at 0.3 to 4 times the measured value."}, "notes": ["Ca and Mg are ordered here on sites with like surroundings, over which a real sample may mix them at random. The conductivity is the ordered model's. Scattering by disorder is left out, so the disordered alloy's may be several times lower, above all where it mixes unlike masses.", "An element's sites are numbered in the order in which the structure lists them.", "Wavevectors q are in the reciprocal axes of the conventional cell.", "The remaining notes are on the crystal's structure and ground state.", "r²SCAN puts Cu's and Ag's filled d levels too high, so such a compound's gap is typically 1 to 2 eV too narrow, and can close."], "caution": "Some of these results are doubtful; see the notes after them.", "structure": {"cell": {"a": 5.703, "b": 5.812, "c": 9.879, "beta": 124.78}, "sites": [["Ag", "4e", 0.2645, 0.0446, 0.7503], ["Ca", "2a", 0, 0, 0], ["Mg", "2d", 0.5, 0, 0.5], ["F", "4e", 0.1645, 0.0345, 0.2668], ["F", "4e", 0.2759, 0.6937, 0.0524], ["F", "4e", 0.3682, 0.2223, 0.0569]], "relaxed_in": "r²SCAN", "starting_structure": "a calculated one from the Alexandria database"}, "values": {"conductivity_W_per_m_K": null}, "ground_state": {"method": "r²SCAN", "program": "dft", "energy_above_hull_meV_per_atom": 37, "magnetic_order": "none"}, "notes_on_the_results": {"notes": ["The conductivity isn't settled, since at 300 K the calculated widths of its phonons are on average 13.4% of their frequencies, and we trust this perturbation theory only up to 8%. Without four-phonon scattering, whose calculated rates are unsure once they are so high, the mean width would be 8.8%. The fitted force constants give no imaginary phonon.", "The solution itself came to 1.16 W/(m K), as a mean over directions. That and the figures below may be far off, and count as no values. In our tests, crystals that were too anharmonic mostly came out at 0.4 to 0.9 times their measured conductivities, but CuI at 4 times. The force constants were fitted to the forces in 70 randomly displaced supercells, with Born charges found by perturbation theory with r²SCAN.", "By direction, the solution came to 1.12 W/(m K) along a, 1.19 along b and 1.15 along c, and its principal values are 1.12, 1.18 and 1.19. The lowest lies 11° from a.", "The heat capacity is 2.73 MJ/(m³ K). In displacements as large as classical thermal motion's, the cubic forces are 25% of the harmonic ones. The strongest bonds set that figure, which says little of a loosely held atom. Over all the modes, most of which carry little heat, the phonons' widths are on average 13.4% of their frequencies, and would be 8.8% without four-phonon scattering. Four-phonon collisions make 24% of the scattering of those that carry the heat.", "Half of the heat is carried by phonons below 128 cm⁻¹, and nine tenths below 367, in a spectrum that reaches 521. Half is carried by free paths of over 0.91 nm, in modes that hold 3.8% of the heat capacity. Half is carried by phonons that are faster than 1.9 km/s, and half by those that live longer than 0.42 ps. These medians follow whichever modes still carry the heat, so more scattering can raise them.", "By frequency, in steps of 50 cm⁻¹ from zero, the shares of the heat are 42, 6, 5, 7, 5, 5, 14 and 10%, with 5% above 400. By branch, counted from the lowest at each wavevector, the first 6 carry 18, 15, 10, 1, 0 and 0%, and the other 54 together 56%.", "These are the 8 modes with the largest shares of the heat on this mesh of 315 wavevectors, each with its number of equivalent wavevectors, its frequency, speed and lifetime, and their joint share: branch 1 at q = (0, 1/7, 0), ×2, 18 cm⁻¹, 2.1 km/s, 17 ps, 3.0%; branch 3 at q = (0, 1/7, 0), ×2, 38 cm⁻¹, 4.1 km/s, 4.3 ps, 2.8%; branch 2 at q = (0, 0, 1/5), ×2, 19 cm⁻¹, 2.2 km/s, 16 ps, 2.7%; branch 1 at q = (0, 0, 1/5), ×2, 17 cm⁻¹, 2.1 km/s, 15 ps, 2.2%; branch 1 at q = (1/9, 1/7, −1/5), ×4, 23 cm⁻¹, 2.0 km/s, 7.3 ps, 1.8%; branch 2 at q = (0, 1/7, 0), ×2, 21 cm⁻¹, 2.4 km/s, 8.4 ps, 1.8%; branch 2 at q = (1/9, 1/7, 0), ×4, 24 cm⁻¹, 2.0 km/s, 6.8 ps, 1.6%; branch 3 at q = (1/9, 0, −1/5), ×2, 35 cm⁻¹, 4.3 km/s, 2.7 ps, 1.6%. The modes nearest Γ also stand for the longer waves that the mesh misses, so their shares, and those of the lowest frequencies, depend on the mesh. The four-phonon rates are sampled at random, so the lifetime and share of a mode that is scattered mostly that way can be far off.", "It would be 18% higher without four-phonon scattering, the same with one isotope of each element, and the same by relaxation times, which treat every collision as resisting the flow. Tunnelling between modes gives 56% of it, or 0.65 W/(m K), which is left out of the shares of the heat above. Our own correction for the longest sound waves, which phono3py's mesh samples poorly, gives 5% of the conductivity. In grains of 100 nm, whose walls scatter every phonon, it is 1.13 W/(m K), or 97% as much. That includes 0.65 W/(m K) of tunnelling, which was calculated again with the walls' scattering added to the modes' widths. Of the heat in those grains, tunnelling aside, half is carried below 148 cm⁻¹ and nine tenths below 370, and the lowest three branches carry 39%. With tunnelling, the conductivity within such a grain is 1.11 W/(m K) along a, 1.15 along b and 1.12 along c. Tunnelling isn't calculated again for the mean values without four-phonon scattering and with one isotope of each element, but is held at 0.65 W/(m K).", "By the fitted force constants, the lowest optical mode at Γ is 51 cm⁻¹, with 60% of its kinetic energy on F (29% on F2 and 26% on F3) and 40% on Ag; and the lowest mode of the waves that double the cell, at q = (1/2, 0, 0), is 38 cm⁻¹, with 64% of its kinetic energy on Ag and 30% on F (13% on F3 and 12% on F1). Under 40 cm⁻¹ the fit can be off by tens of cm⁻¹, and can hide a weak instability. A mode can be low because its atoms are heavy, so these shares needn't show which atom is held most loosely.", "At 300 K its phonons are strongly damped. Heat then also shifts their frequencies, which is left out, and can change the value by a third or more.", "A separate calculation of its harmonic spectrum, by frozen waves, found no imaginary mode at its own wavevectors."]}, "run_times": {"this_property": ["Drawing of randomly displaced supercells: 2 s on 4 vCPUs (AMD EPYC).", "r²SCAN single point, 74 runs: from 6 s (80 atoms, 4 k-points) to 63 s (100 atoms, 9 k-points) on 16 vCPUs, summing to 18 min.", "r²SCAN DFPT permittivity and Born charges with their ground state (20 atoms, 60 k-points, further k-points of its own for the field's response): 46 s on 16 vCPUs (AMD EPYC).", "phono3py and FourPhonon, phonon Boltzmann transport with three-phonon scattering and randomly sampled four-phonon processes, after a fit of force constants to given forces (20 atoms, 315 three-phonon q-points): 5.4 min on 16 vCPUs (Intel Xeon).", "Together these used 6.5 vCPU-hours."]}}